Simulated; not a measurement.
{"formula": "ScPt2Sn", "space_group": "Cmcm", "property": "Mössbauer parameters", "of": {"nucleus": "119Sn"}, "method": {"name": "r²SCAN", "program": "our DFT code", "known_error": "In our tests its isomer shifts missed 27 measured ones by 0.12 mm/s on average, and its splittings were typically a quarter off, and too large for tin(II)."}, "notes": ["The parameters are for atoms at rest. Velocities are for the γ ray of 23.87 keV. The splitting has the sign of eQVzz, for the excited level's tabulated quadrupole moment Q of −132 mb (Stone, IAEA, INDC(NDS)-0833, 2021).", "The isomer shift is against CaSnO₃ or SnO₂, from the density at the nucleus by a straight line that is fitted to the measured shifts of 27 sites. How well it ranks similar crystals hasn't been tested.", "Spin–orbit coupling is left out, which can move the gradients at and beside Pt and Sn. In our tests it moved some heavy elements' by next to nothing, and Bi's in Bi₂Se₃ by over half."], "caution": "The crystal's structure or ground state is in some doubt; see the notes after the results.", "structure": {"cell": {"a": 3.451, "b": 12.054, "c": 7.149}, "sites": [["Sc", "4c", 0, 0.0253, 0.25], ["Pt", "8f", 0, 0.3866, 0.0498], ["Sn", "4c", 0, 0.7532, 0.25]], "relaxed_in": "r²SCAN", "starting_structure": "a calculated one from the Alexandria database"}, "values": {"sites": {"Sn": {"isomer_shift_mm_per_s": 1.69, "quadrupole_splitting_mm_per_s": -1.07, "Vzz_1e21_V_per_m2": 13.0, "asymmetry": 0.03, "Vzz_axis": "along a"}}}, "ground_state": {"method": "r²SCAN", "program": "our DFT code", "energy_above_hull_meV_per_atom": 34, "magnetic_order": "none"}, "repeats": [{"of": "a Mössbauer calculation", "report": ["Mössbauer parameters of ¹¹⁹Sn, by VASP in r²SCAN, for the crystal at rest and without moments. Every atom is held where it was in our DFT code's calculation of the quadrupole splitting.", "Sn: quadrupole splitting −1.02 mm/s, from Vzz = +12.3 along a and η = 0.01.", "Vzz is in 10²¹ V/m², and the splitting is for Q = −132 mb.", "Spin–orbit coupling is left out, which can move the gradients at and beside Pt and Sn.", "By ABINIT in r²SCAN, with every atom held where it was in our DFT code's calculation, the isomer shift of ¹¹⁹Sn is +1.70 mm/s at Sn. ABINIT freezes the core electrons, so it has a straight-line calibration of its own, which misses 27 measured sites by 0.12 mm/s on average.", "ABINIT's shift is for our DFT code's structure, and comes from a line of its own, fitted to nearly the same measured crystals. The number of sites follows from the structure, which the repeat holds, so it isn't checked."]}], "notes_on_the_results": {"notes": ["By Löwdin's projections, Sn's valence shell holds 1.48 s and 2.85 p electrons, of which the p orbital along the axis of Vzz holds 0.82 electrons, and the two across it 1.01 each on average. These counts move charge from anions to cations, so they compare only between sites with like neighbours, and to about 0.03 electron. In our tests an imbalance of under 0.2 electron followed the gradient poorly. In a few test crystals an s electron was worth about +3.6 mm/s of shift, and a p electron −0.4.", "The remaining notes are on the crystal's structure and ground state.", "Another structure of this formula, one built by analogy with a form of YPt₂Sn, in space group P6_3/mmc, lies 19 meV per atom below the crystal."]}, "run_times": {"this_property": ["Our DFT code, r²SCAN single point with electric field gradients, 2 runs (8 atoms): 13 s (1,344 k-points) and 25 s (2,688 k-points) on 16 vCPUs (AMD EPYC).", "Our DFT code, r²SCAN single point (8 atoms, 600 k-points): 33 s on 4 vCPUs (AMD EPYC).", "Together these used 12 vCPU-minutes."]}}